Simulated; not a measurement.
{"material": "amorphous Sn₀.₉Ta₀.₁O₂.₀₅ on GaN", "family": "amorphous insulators on GaN and silicon carbide", "design": {"channel": "GaN", "host": "Sn", "guest": "Ta", "share": 0.1, "nitrogen": 0}, "what": "one periodic stack of amorphous Sn₀.₉Ta₀.₁O₂.₀₅ and GaN(0001), with two interfaces", "formula": "Ga120Sn34Ta4H18N120O87", "method": "Quenched from the melt with the learned potential PET-MAD, and partly relaxed in r²SCAN with the channel's inner planes held. The barriers use this stack's line-up, HSE06 edges for the channel, and dielectric-dependent PBE0 edges for the vibrating glass. The channel is two mirrored halves, whose backs are capped with hydrogen and face each other across a gap.", "check_against_measurements": {"summary": "Barriers for holes were compared with 18 photoemission values from three groups, mostly of simple oxides on GaN. A change of insulator within one group's values was 0.63 eV off, against 1.03 eV for predicting no change, but among the metal oxides alone it was hardly better than predicting no change. Barriers for electrons failed the same check (1.6 eV off, no better than no change), and oxynitrides, the interface's own dipole and the other properties are unchecked.", "properties": {"barrier for holes": {"bar": "missed, with an error in a change of 0.63 eV, where 0.5 was allowed and predicting no change gives 1.03", "least_change_taken_as_resolved": "0.65 eV"}}, "failed": {"barrier for electrons": "an error in a change of 1.63 eV, against a bar of 0.50 and 1.60 for predicting no change"}}, "known_limit": "Against 12 measured cases on GaN and SiC, ten of this method's conduction edges were within about 0.8 eV, as often high as low. MgO's was about 3 eV too low, and that of an oxide of Al and Ti 1.5 eV too high. So a change in the barrier for electrons between insulators was no better than predicting none.", "caveats": ["By our own rule, a cell is partly crystallised if its cations' strongest Bragg peak is over half a perfect crystal's. Glassy ones have 0.15 to 0.4 of it, and some lie between.", "The hybrid's gaps of these glasses can miss those of real films by about 2 eV either way. Silica's is 9.9 eV against a measured 8.9 (Afanas'ev and Stesmans, 2000), and MgO's barriers on GaN are 2.3 eV for holes and 0.1 for electrons, against a measured 1.2 and 2.8 (Supardan and colleagues, 2019)."], "quench_ps": 13.8, "partly_crystallised": false, "strongest_bragg_peak_of_the_cations": 0.371, "barriers_ev": {"electrons": -0.758, "holes": 1.012}, "r2scan_gap_at_one_k_point_ev": 1.97, "largest_force_left_ev_angstrom": 0.986, "structure_from_learned_potential": {"lattice_angstrom": [[9.567, 5.524, 0.0], [-9.567, 5.524, 0.0], [0.0, 0.0, 46.528]], "sites_fractional": [["Ga", 0.9996, 0.4971, 0.6049], ["Ga", 0.1691, 0.8308, 0.6021], ["Ga", 0.0063, 0.0032, 0.602], ["Ga", 0.1676, 0.3313, 0.6042], ["Ga", 0.3358, 0.6654, 0.6012], ["Ga", 0.3343, 0.1682, 0.6034], ["Ga", 0.5053, 0.4997, 0.6034], ["Ga", 0.6696, 0.8325, 0.6023], ["Ga", 0.5026, 0.9971, 0.6024], ["Ga", 0.669, 0.3312, 0.6039], ["Ga", 0.837, 0.6684, 0.6024], ["Ga", 0.8342, 0.1649, 0.6042], ["N", 0.1655, 0.6616, 0.5892], ["N", 0.3356, 0.0003, 0.59], ["N", 0.1706, 0.1684, 0.5882], ["N", 0.3376, 0.4986, 0.5898], ["N", 0.5028, 0.8319, 0.5882], ["N", 0.5038, 0.3322, 0.5895], ["N", 0.6701, 0.6662, 0.5887], ["N", 0.8367, 0.9989, 0.5894], ["N", 0.667, 0.1659, 0.5891], ["N", 0.8348, 0.4989, 0.5904], ["N", 0.0034, 0.8336, 0.5887], ["N", 0.0004, 0.3336, 0.59], ["Ga", 0.1657, 0.6653, 0.5473], ["Ga", 0.3338, 0.0006, 0.5476], ["Ga", 0.1674, 0.1673, 0.5471], ["Ga", 0.3338, 0.499, 0.5477], ["Ga", 0.5006, 0.8334, 0.5468], ["Ga", 0.5007, 0.3331, 0.5476], ["Ga", 0.6669, 0.6664, 0.5472], ["Ga", 0.8339, 0.0002, 0.5475], ["Ga", 0.6671, 0.1669, 0.5475], ["Ga", 0.8336, 0.4994, 0.5478], ["Ga", 0.0003, 0.8336, 0.5471], ["Ga", 0.0001, 0.3335, 0.5481], ["N", 0.0, 0.5, 0.5334], ["N", 0.1667, 0.8333, 0.5334], ["N", 0.0, 0.0, 0.5334], ["N", 0.1667, 0.3333, 0.5334], ["N", 0.3333, 0.6667, 0.5334], ["N", 0.3333, 0.1667, 0.5334], ["N", 0.5, 0.5, 0.5334], ["N", 0.6667, 0.8333, 0.5334], ["N", 0.5, 0.0, 0.5334], ["N", 0.6667, 0.3333, 0.5334], ["N", 0.8333, 0.6667, 0.5334], ["N", 0.8333, 0.1667, 0.5334], ["Ga", 0.0, 0.5, 0.4914], ["Ga", 0.1667, 0.8333, 0.4914], ["Ga", 0.0, 0.0, 0.4914], ["Ga", 0.1667, 0.3333, 0.4914], ["Ga", 0.3333, 0.6667, 0.4914], ["Ga", 0.3333, 0.1667, 0.4914], ["Ga", 0.5, 0.5, 0.4914], ["Ga", 0.6667, 0.8333, 0.4914], ["Ga", 0.5, 0.0, 0.4914], ["Ga", 0.6667, 0.3333, 0.4914], ["Ga", 0.8333, 0.6667, 0.4914], ["Ga", 0.8333, 0.1667, 0.4914], ["N", 0.1667, 0.6667, 0.4776], ["N", 0.3333, 1.0, 0.4776], ["N", 0.1667, 0.1667, 0.4776], ["N", 0.3333, 0.5, 0.4776], ["N", 0.5, 0.8333, 0.4776], ["N", 0.5, 0.3333, 0.4776], ["N", 0.6667, 0.6667, 0.4776], ["N", 0.8333, 1.0, 0.4776], ["N", 0.6667, 0.1667, 0.4776], ["N", 0.8333, 0.5, 0.4776], ["N", 0.0, 0.8333, 0.4776], ["N", 1.0, 0.3333, 0.4776], ["Ga", 0.1667, 0.6667, 0.4356], ["Ga", 0.3333, 1.0, 0.4356], ["Ga", 0.1667, 0.1667, 0.4356], ["Ga", 0.3333, 0.5, 0.4356], ["Ga", 0.5, 0.8333, 0.4356], ["Ga", 0.5, 0.3333, 0.4356], ["Ga", 0.6667, 0.6667, 0.4356], ["Ga", 0.8333, 1.0, 0.4356], ["Ga", 0.6667, 0.1667, 0.4356], ["Ga", 0.8333, 0.5, 0.4356], ["Ga", 0.0, 0.8333, 0.4356], ["Ga", 1.0, 0.3333, 0.4356], ["N", 0.0, 0.5, 0.4218], ["N", 0.1667, 0.8333, 0.4218], ["N", 0.0, 0.0, 0.4218], ["N", 0.1667, 0.3333, 0.4218], ["N", 0.3333, 0.6667, 0.4218], ["N", 0.3333, 0.1667, 0.4218], ["N", 0.5, 0.5, 0.4218], ["N", 0.6667, 0.8333, 0.4218], ["N", 0.5, 0.0, 0.4218], ["N", 0.6667, 0.3333, 0.4218], ["N", 0.8333, 0.6667, 0.4218], ["N", 0.8333, 0.1667, 0.4218], ["Ga", 0.0, 0.5, 0.3797], ["Ga", 0.1667, 0.8333, 0.3797], ["Ga", 0.0, 0.0, 0.3797], ["Ga", 0.1667, 0.3333, 0.3797], ["Ga", 0.3333, 0.6667, 0.3797], ["Ga", 0.3333, 0.1667, 0.3797], ["Ga", 0.5, 0.5, 0.3797], ["Ga", 0.6667, 0.8333, 0.3797], ["Ga", 0.5, 0.0, 0.3797], ["Ga", 0.6667, 0.3333, 0.3797], ["Ga", 0.8333, 0.6667, 0.3797], ["Ga", 0.8333, 0.1667, 0.3797], ["N", 0.1667, 0.6667, 0.366], ["N", 0.3333, 1.0, 0.366], ["N", 0.1667, 0.1667, 0.366], ["N", 0.3333, 0.5, 0.366], ["N", 0.5, 0.8333, 0.366], ["N", 0.5, 0.3333, 0.366], ["N", 0.6667, 0.6667, 0.366], ["N", 0.8333, 1.0, 0.366], ["N", 0.6667, 0.1667, 0.366], ["N", 0.8333, 0.5, 0.366], ["N", 0.0, 0.8333, 0.366], ["N", 1.0, 0.3333, 0.366], ["H", 0.3333, 1.0, 0.3441], ["H", 0.1667, 0.1667, 0.3441], ["H", 0.3333, 0.5, 0.3441], ["H", 0.5, 0.8333, 0.3441], ["H", 0.6667, 0.6667, 0.3441], ["H", 0.6667, 0.1667, 0.3441], ["H", 0.8333, 0.5, 0.3441], ["H", 0.0, 0.8333, 0.3441], ["H", 1.0, 0.3333, 0.3441], ["Ga", 0.0006, 0.5029, 0.0019], ["Ga", 0.1639, 0.8307, 0.9996], ["Ga", 0.0001, 0.0002, 0.0004], ["Ga", 0.1684, 0.335, 0.0017], ["Ga", 0.3314, 0.665, 0.001], ["Ga", 0.3357, 0.168, 0.9993], ["Ga", 0.4964, 0.4971, 0.9974], ["Ga", 0.6663, 0.8334, 0.0006], ["Ga", 0.4996, 0.998, 0.001], ["Ga", 0.6663, 0.3332, 0.0], ["Ga", 0.8323, 0.6681, 0.9999], ["Ga", 0.8327, 0.1662, 0.0011], ["N", 0.1654, 0.6664, 0.0152], ["N", 0.3325, 0.9996, 0.0132], ["N", 0.1682, 0.1665, 0.0135], ["N", 0.3345, 0.4992, 0.0145], ["N", 0.4999, 0.8325, 0.0141], ["N", 0.5014, 0.3345, 0.0136], ["N", 0.6633, 0.6645, 0.0128], ["N", 0.8333, 0.0006, 0.0145], ["N", 0.6664, 0.1669, 0.0143], ["N", 0.8319, 0.5007, 0.0136], ["N", 0.9981, 0.8339, 0.0143], ["N", 0.9993, 0.334, 0.0141], ["Ga", 0.1668, 0.6671, 0.0562], ["Ga", 0.3329, 0.9999, 0.0553], ["Ga", 0.1671, 0.1663, 0.0556], ["Ga", 0.3345, 0.5002, 0.0558], ["Ga", 0.5001, 0.8332, 0.0558], ["Ga", 0.5003, 0.334, 0.0553], ["Ga", 0.6658, 0.6658, 0.055], ["Ga", 0.8334, 0.9999, 0.056], ["Ga", 0.6667, 0.1669, 0.0559], ["Ga", 0.8329, 0.5002, 0.0557], ["Ga", 0.9999, 0.8334, 0.0557], ["Ga", 1.0, 0.3334, 0.056], ["N", 0.0, 0.5, 0.0696], ["N", 0.1667, 0.8333, 0.0696], ["N", 0.0, 0.0, 0.0696], ["N", 0.1667, 0.3333, 0.0696], ["N", 0.3333, 0.6667, 0.0696], ["N", 0.3333, 0.1667, 0.0696], ["N", 0.5, 0.5, 0.0696], ["N", 0.6667, 0.8333, 0.0696], ["N", 0.5, 0.0, 0.0696], ["N", 0.6667, 0.3333, 0.0696], ["N", 0.8333, 0.6667, 0.0696], ["N", 0.8333, 0.1667, 0.0696], ["Ga", 0.0, 0.5, 0.1116], ["Ga", 0.1667, 0.8333, 0.1116], ["Ga", 0.0, 0.0, 0.1116], ["Ga", 0.1667, 0.3333, 0.1116], ["Ga", 0.3333, 0.6667, 0.1116], ["Ga", 0.3333, 0.1667, 0.1116], ["Ga", 0.5, 0.5, 0.1116], ["Ga", 0.6667, 0.8333, 0.1116], ["Ga", 0.5, 0.0, 0.1116], ["Ga", 0.6667, 0.3333, 0.1116], ["Ga", 0.8333, 0.6667, 0.1116], ["Ga", 0.8333, 0.1667, 0.1116], ["N", 0.1667, 0.6667, 0.1254], ["N", 0.3333, 1.0, 0.1254], ["N", 0.1667, 0.1667, 0.1254], ["N", 0.3333, 0.5, 0.1254], ["N", 0.5, 0.8333, 0.1254], ["N", 0.5, 0.3333, 0.1254], ["N", 0.6667, 0.6667, 0.1254], ["N", 0.8333, 1.0, 0.1254], ["N", 0.6667, 0.1667, 0.1254], ["N", 0.8333, 0.5, 0.1254], ["N", 0.0, 0.8333, 0.1254], ["N", 1.0, 0.3333, 0.1254], ["Ga", 0.1667, 0.6667, 0.1675], ["Ga", 0.3333, 1.0, 0.1675], ["Ga", 0.1667, 0.1667, 0.1675], ["Ga", 0.3333, 0.5, 0.1675], ["Ga", 0.5, 0.8333, 0.1675], ["Ga", 0.5, 0.3333, 0.1675], ["Ga", 0.6667, 0.6667, 0.1675], ["Ga", 0.8333, 1.0, 0.1675], ["Ga", 0.6667, 0.1667, 0.1675], ["Ga", 0.8333, 0.5, 0.1675], ["Ga", 0.0, 0.8333, 0.1675], ["Ga", 1.0, 0.3333, 0.1675], ["N", 0.0, 0.5, 0.1812], ["N", 0.1667, 0.8333, 0.1812], ["N", 0.0, 0.0, 0.1812], ["N", 0.1667, 0.3333, 0.1812], ["N", 0.3333, 0.6667, 0.1812], ["N", 0.3333, 0.1667, 0.1812], ["N", 0.5, 0.5, 0.1812], ["N", 0.6667, 0.8333, 0.1812], ["N", 0.5, 0.0, 0.1812], ["N", 0.6667, 0.3333, 0.1812], ["N", 0.8333, 0.6667, 0.1812], ["N", 0.8333, 0.1667, 0.1812], ["Ga", 0.0, 0.5, 0.2233], ["Ga", 0.1667, 0.8333, 0.2233], ["Ga", 0.0, 0.0, 0.2233], ["Ga", 0.1667, 0.3333, 0.2233], ["Ga", 0.3333, 0.6667, 0.2233], ["Ga", 0.3333, 0.1667, 0.2233], ["Ga", 0.5, 0.5, 0.2233], ["Ga", 0.6667, 0.8333, 0.2233], ["Ga", 0.5, 0.0, 0.2233], ["Ga", 0.6667, 0.3333, 0.2233], ["Ga", 0.8333, 0.6667, 0.2233], ["Ga", 0.8333, 0.1667, 0.2233], ["N", 0.1667, 0.6667, 0.237], ["N", 0.3333, 1.0, 0.237], ["N", 0.1667, 0.1667, 0.237], ["N", 0.3333, 0.5, 0.237], ["N", 0.5, 0.8333, 0.237], ["N", 0.5, 0.3333, 0.237], ["N", 0.6667, 0.6667, 0.237], ["N", 0.8333, 1.0, 0.237], ["N", 0.6667, 0.1667, 0.237], ["N", 0.8333, 0.5, 0.237], ["N", 0.0, 0.8333, 0.237], ["N", 1.0, 0.3333, 0.237], ["H", 0.3333, 1.0, 0.259], ["H", 0.1667, 0.1667, 0.259], ["H", 0.3333, 0.5, 0.259], ["H", 0.5, 0.8333, 0.259], ["H", 0.6667, 0.6667, 0.259], ["H", 0.6667, 0.1667, 0.259], ["H", 0.8333, 0.5, 0.259], ["H", 0.0, 0.8333, 0.259], ["H", 1.0, 0.3333, 0.259], ["O", 0.7711, 0.3059, 0.7522], ["Sn", 0.5582, 0.1721, 0.7646], ["O", 0.174, 0.6753, 0.9153], ["O", 0.4679, 0.4677, 0.8808], ["O", 0.1908, 0.2062, 0.9136], ["O", 0.3689, 0.4097, 0.7485], ["Sn", 0.1735, 0.1913, 0.6677], ["O", 0.347, 0.001, 0.9123], ["O", 0.2121, 0.8569, 0.7436], ["O", 0.9941, 0.5041, 0.9606], ["Sn", 0.938, 0.7802, 0.827], ["Sn", 0.3459, 0.9973, 0.7107], ["O", 0.4947, 0.3463, 0.8321], ["O", 0.1486, 0.8952, 0.8106], ["O", 0.165, 0.3383, 0.9617], ["Sn", 0.1728, 0.2912, 0.7687], ["Sn", 0.1779, 0.6635, 0.6678], ["O", 0.5132, 0.9784, 0.6418], ["Sn", 0.3648, 0.3555, 0.9304], ["O", 0.6034, 0.3671, 0.7764], ["Sn", 0.0073, 0.6902, 0.935], ["O", 0.5187, 0.0088, 0.9611], ["O", 0.6963, 0.2286, 0.8001], ["O", 0.0225, 0.1439, 0.6958], ["O", 0.0033, 0.7065, 0.8577], ["O", 0.0478, 0.014, 0.6408], ["O", 0.3417, 0.197, 0.6428], ["O", 0.5059, 0.16, 0.6866], ["O", 0.01, 0.5517, 0.7725], ["O", 0.7349, 0.8204, 0.7362], ["Sn", 0.2958, 0.4937, 0.8682], ["O", 0.3043, 0.4988, 0.9117], ["O", 0.1604, 0.8125, 0.6417], ["O", 0.9682, 0.4957, 0.7155], ["O", 0.635, 0.9598, 0.692], ["O", 0.5012, 0.033, 0.8485], ["O", 0.8423, 0.0131, 0.9163], ["Sn", 0.9162, 0.2934, 0.7278], ["O", 0.7894, 0.8008, 0.8511], ["Sn", 0.6165, 0.9107, 0.7374], ["Sn", 0.4949, 0.1537, 0.9371], ["O", 0.2797, 0.2156, 0.7916], ["O", 0.279, 0.8118, 0.8622], ["O", 0.4891, 0.4913, 0.9584], ["Sn", 0.3363, 0.8981, 0.8227], ["O", 0.7136, 0.5493, 0.8688], ["Ta", 0.636, 0.6771, 0.8718], ["O", 0.006, 0.3389, 0.9194], ["O", 0.1971, 0.3168, 0.848], ["O", 0.0981, 0.4803, 0.8635], ["Sn", 0.5063, 0.3306, 0.668], ["Sn", 0.4343, 0.6843, 0.784], ["O", 0.8619, 0.8362, 0.687], ["Sn", 0.6638, 0.1323, 0.6664], ["O", 0.989, 0.0066, 0.9608], ["Sn", 0.0197, 0.6758, 0.7378], ["O", 0.6714, 0.3202, 0.9598], ["O", 0.3627, 0.1913, 0.9599], ["Sn", 0.0299, 0.3183, 0.8322], ["O", 0.1185, 0.3711, 0.7361], ["Sn", 0.0285, 0.8543, 0.6648], ["O", 0.0133, 0.2673, 0.792], ["O", 0.469, 0.6737, 0.8578], ["Sn", 0.6888, 0.6727, 0.6676], ["Ta", 0.562, 0.3668, 0.8683], ["O", 0.8038, 0.2803, 0.6918], ["Sn", 0.1752, 0.5141, 0.9392], ["Sn", 0.6635, 0.9901, 0.9351], ["Sn", 0.215, 0.0188, 0.772], ["O", 0.8404, 0.6795, 0.9601], ["Sn", 0.8326, 0.3353, 0.9353], ["O", 0.6861, 0.8534, 0.9609], ["O", 0.5222, 0.0241, 0.7354], ["O", 0.3201, 0.658, 0.9627], ["O", 0.322, 0.4802, 0.7984], ["O", 0.8872, 0.5057, 0.9092], ["O", 0.5498, 0.5015, 0.6421], ["O", 0.3399, 0.8314, 0.6889], ["O", 0.998, 0.5142, 0.6464], ["O", 0.0926, 0.0893, 0.7531], ["O", 0.3098, 0.7233, 0.8075], ["Sn", 0.9254, 0.5086, 0.8645], ["O", 0.8946, 0.8696, 0.7957], ["O", 0.4257, 0.6924, 0.7402], ["O", 0.6739, 0.3217, 0.6451], ["O", 0.6688, 0.7283, 0.9092], ["O", 0.8161, 0.1494, 0.6422], ["O", 0.3512, 0.3442, 0.6899], ["O", 0.8118, 0.5723, 0.7527], ["O", 0.5093, 0.8638, 0.9082], ["O", 0.6461, 0.7995, 0.6416], ["O", 0.8119, 0.5871, 0.8085], ["O", 0.9712, 0.8157, 0.9116], ["Ta", 0.8255, 0.447, 0.7861], ["O", 0.7164, 0.3238, 0.8657], ["Sn", 0.7793, 0.7233, 0.7676], ["O", 0.3987, 0.0414, 0.7913], ["Sn", 0.6938, 0.1634, 0.839], ["O", 0.9668, 0.8284, 0.742], ["O", 0.829, 0.0855, 0.7364], ["O", 0.1596, 0.3246, 0.6423], ["O", 0.9111, 0.4216, 0.8246], ["O", 0.6695, 0.1626, 0.9163], ["Sn", 0.8358, 0.8361, 0.9355], ["Sn", 0.4596, 0.4073, 0.791], ["Sn", 0.3454, 0.5103, 0.7144], ["O", 0.8612, 0.1656, 0.8516], ["O", 0.6895, 0.4996, 0.6879], ["O", 0.8523, 0.6883, 0.6425], ["O", 0.3333, 0.6821, 0.6407], ["O", 0.4935, 0.2916, 0.9084], ["O", 0.5851, 0.8849, 0.7802], ["O", 0.8361, 0.1707, 0.9606], ["Sn", 0.496, 0.8095, 0.6663], ["O", 0.2164, 0.5368, 0.6901], ["O", 0.0252, 0.6975, 0.6893], ["Ta", 0.3348, 0.8402, 0.8994], ["O", 0.5203, 0.6587, 0.6889], ["Sn", 0.856, 0.4758, 0.6786], ["Sn", 0.9373, 0.9819, 0.7226], ["Sn", 0.0216, 0.1705, 0.9344], ["O", 0.1824, 0.0085, 0.6901], ["O", 0.374, 0.1383, 0.7421], ["O", 0.5891, 0.622, 0.7874], ["O", 0.1528, 0.8184, 0.9615]]}, "structure_after_r2scan": {"lattice_angstrom": [[9.567, 5.524, 0.0], [-9.567, 5.524, 0.0], [0.0, 0.0, 46.528]], "sites_fractional": [["Ga", 0.9962, 0.4956, 0.6049], ["Ga", 0.166, 0.8296, 0.6023], ["Ga", 0.0025, 0.0011, 0.6018], ["Ga", 0.1642, 0.3292, 0.6043], ["Ga", 0.3321, 0.6636, 0.6013], ["Ga", 0.331, 0.1669, 0.603], ["Ga", 0.5021, 0.4979, 0.6032], ["Ga", 0.6655, 0.8305, 0.6024], ["Ga", 0.4993, 0.9956, 0.6022], ["Ga", 0.6661, 0.3296, 0.6038], ["Ga", 0.8336, 0.6669, 0.6023], ["Ga", 0.8306, 0.163, 0.6046], ["N", 0.1625, 0.6605, 0.5893], ["N", 0.3325, 0.9988, 0.59], ["N", 0.1672, 0.1665, 0.5882], ["N", 0.3342, 0.4969, 0.59], ["N", 0.4993, 0.8301, 0.5883], ["N", 0.5013, 0.331, 0.5894], ["N", 0.667, 0.6649, 0.5888], ["N", 0.8328, 0.9972, 0.5896], ["N", 0.6642, 0.1645, 0.5892], ["N", 0.832, 0.4978, 0.5904], ["N", 0.0004, 0.832, 0.5887], ["N", 0.9972, 0.3319, 0.5902], ["Ga", 0.1654, 0.6652, 0.5473], ["Ga", 0.3334, 0.0004, 0.5476], ["Ga", 0.167, 0.1672, 0.547], ["Ga", 0.3333, 0.4989, 0.5477], ["Ga", 0.5003, 0.8332, 0.5468], ["Ga", 0.5005, 0.333, 0.5475], ["Ga", 0.6667, 0.6665, 0.5471], ["Ga", 0.8333, 0.0001, 0.5476], ["Ga", 0.6667, 0.1668, 0.5475], ["Ga", 0.8333, 0.4994, 0.5478], ["Ga", 0.0, 0.8334, 0.5471], ["Ga", 0.9997, 0.3333, 0.5481], ["N", 0.0, 0.5, 0.5334], ["N", 0.1667, 0.8333, 0.5334], ["N", 0.0, 0.0, 0.5334], ["N", 0.1667, 0.3333, 0.5334], ["N", 0.3333, 0.6667, 0.5334], ["N", 0.3333, 0.1667, 0.5334], ["N", 0.5, 0.5, 0.5334], ["N", 0.6667, 0.8333, 0.5334], ["N", 0.5, 0.0, 0.5334], ["N", 0.6667, 0.3333, 0.5334], ["N", 0.8333, 0.6667, 0.5334], ["N", 0.8333, 0.1667, 0.5334], ["Ga", 0.0, 0.5, 0.4914], ["Ga", 0.1667, 0.8333, 0.4914], ["Ga", 0.0, 0.0, 0.4914], ["Ga", 0.1667, 0.3333, 0.4914], ["Ga", 0.3333, 0.6667, 0.4914], ["Ga", 0.3333, 0.1667, 0.4914], ["Ga", 0.5, 0.5, 0.4914], ["Ga", 0.6667, 0.8333, 0.4914], ["Ga", 0.5, 0.0, 0.4914], ["Ga", 0.6667, 0.3333, 0.4914], ["Ga", 0.8333, 0.6667, 0.4914], ["Ga", 0.8333, 0.1667, 0.4914], ["N", 0.1667, 0.6667, 0.4776], ["N", 0.3333, 1.0, 0.4776], ["N", 0.1667, 0.1667, 0.4776], ["N", 0.3333, 0.5, 0.4776], ["N", 0.5, 0.8333, 0.4776], ["N", 0.5, 0.3333, 0.4776], ["N", 0.6667, 0.6667, 0.4776], ["N", 0.8333, 1.0, 0.4776], ["N", 0.6667, 0.1667, 0.4776], ["N", 0.8333, 0.5, 0.4776], ["N", 0.0, 0.8333, 0.4776], ["N", 1.0, 0.3333, 0.4776], ["Ga", 0.1667, 0.6667, 0.4356], ["Ga", 0.3333, 1.0, 0.4356], ["Ga", 0.1667, 0.1667, 0.4356], ["Ga", 0.3333, 0.5, 0.4356], ["Ga", 0.5, 0.8333, 0.4356], ["Ga", 0.5, 0.3333, 0.4356], ["Ga", 0.6667, 0.6667, 0.4356], ["Ga", 0.8333, 1.0, 0.4356], ["Ga", 0.6667, 0.1667, 0.4356], ["Ga", 0.8333, 0.5, 0.4356], ["Ga", 0.0, 0.8333, 0.4356], ["Ga", 1.0, 0.3333, 0.4356], ["N", 0.0, 0.5, 0.4218], ["N", 0.1667, 0.8333, 0.4218], ["N", 0.0, 0.0, 0.4218], ["N", 0.1667, 0.3333, 0.4218], ["N", 0.3333, 0.6667, 0.4218], ["N", 0.3333, 0.1667, 0.4218], ["N", 0.5, 0.5, 0.4218], ["N", 0.6667, 0.8333, 0.4218], ["N", 0.5, 0.0, 0.4218], ["N", 0.6667, 0.3333, 0.4218], ["N", 0.8333, 0.6667, 0.4218], ["N", 0.8333, 0.1667, 0.4218], ["Ga", 0.0, 0.5, 0.3797], ["Ga", 0.1667, 0.8333, 0.3797], ["Ga", 0.0, 0.0, 0.3797], ["Ga", 0.1667, 0.3333, 0.3797], ["Ga", 0.3333, 0.6667, 0.3797], ["Ga", 0.3333, 0.1667, 0.3797], ["Ga", 0.5, 0.5, 0.3797], ["Ga", 0.6667, 0.8333, 0.3797], ["Ga", 0.5, 0.0, 0.3797], ["Ga", 0.6667, 0.3333, 0.3797], ["Ga", 0.8333, 0.6667, 0.3797], ["Ga", 0.8333, 0.1667, 0.3797], ["N", 0.1667, 0.6667, 0.366], ["N", 0.3333, 1.0, 0.366], ["N", 0.1667, 0.1667, 0.366], ["N", 0.3333, 0.5, 0.366], ["N", 0.5, 0.8333, 0.366], ["N", 0.5, 0.3333, 0.366], ["N", 0.6667, 0.6667, 0.366], ["N", 0.8333, 1.0, 0.366], ["N", 0.6667, 0.1667, 0.366], ["N", 0.8333, 0.5, 0.366], ["N", 0.0, 0.8333, 0.366], ["N", 1.0, 0.3333, 0.366], ["H", 0.3333, 1.0, 0.3441], ["H", 0.1667, 0.1667, 0.3441], ["H", 0.3333, 0.5, 0.3441], ["H", 0.5, 0.8333, 0.3441], ["H", 0.6667, 0.6667, 0.3441], ["H", 0.6667, 0.1667, 0.3441], ["H", 0.8333, 0.5, 0.3441], ["H", 0.0, 0.8333, 0.3441], ["H", 1.0, 0.3333, 0.3441], ["Ga", 0.0041, 0.5058, 0.0014], ["Ga", 0.1677, 0.8338, 0.9993], ["Ga", 0.0023, 0.0024, 0.0007], ["Ga", 0.1717, 0.3373, 0.002], ["Ga", 0.3351, 0.6675, 0.0011], ["Ga", 0.3392, 0.1687, 0.9993], ["Ga", 0.4991, 0.4994, 0.9977], ["Ga", 0.6686, 0.836, 0.0003], ["Ga", 0.5028, 0.0009, 0.9998], ["Ga", 0.6685, 0.3354, 0.9992], ["Ga", 0.8365, 0.6702, 0.9991], ["Ga", 0.8352, 0.1685, 0.0009], ["N", 0.1684, 0.669, 0.0148], ["N", 0.3364, 0.0014, 0.013], ["N", 0.1718, 0.1687, 0.0133], ["N", 0.3372, 0.5015, 0.0147], ["N", 0.5027, 0.8358, 0.0137], ["N", 0.5038, 0.3357, 0.0134], ["N", 0.6672, 0.6671, 0.0123], ["N", 0.8355, 0.0032, 0.0145], ["N", 0.669, 0.1693, 0.0137], ["N", 0.8348, 0.5024, 0.013], ["N", 0.0015, 0.836, 0.014], ["N", 0.0022, 0.3366, 0.0137], ["Ga", 0.167, 0.6674, 0.0561], ["Ga", 0.3336, 0.0001, 0.0553], ["Ga", 0.1677, 0.1665, 0.0557], ["Ga", 0.3347, 0.5005, 0.056], ["Ga", 0.5005, 0.8339, 0.0557], ["Ga", 0.5006, 0.334, 0.0553], ["Ga", 0.6664, 0.6661, 0.0549], ["Ga", 0.8335, 0.0003, 0.0561], ["Ga", 0.6667, 0.1672, 0.0556], ["Ga", 0.833, 0.5004, 0.0555], ["Ga", 0.0001, 0.8334, 0.0556], ["Ga", 0.0001, 0.3339, 0.056], ["N", 0.0, 0.5, 0.0696], ["N", 0.1667, 0.8333, 0.0696], ["N", 0.0, 0.0, 0.0696], ["N", 0.1667, 0.3333, 0.0696], ["N", 0.3333, 0.6667, 0.0696], ["N", 0.3333, 0.1667, 0.0696], ["N", 0.5, 0.5, 0.0696], ["N", 0.6667, 0.8333, 0.0696], ["N", 0.5, 0.0, 0.0696], ["N", 0.6667, 0.3333, 0.0696], ["N", 0.8333, 0.6667, 0.0696], ["N", 0.8333, 0.1667, 0.0696], ["Ga", 0.0, 0.5, 0.1116], ["Ga", 0.1667, 0.8333, 0.1116], ["Ga", 0.0, 0.0, 0.1116], ["Ga", 0.1667, 0.3333, 0.1116], ["Ga", 0.3333, 0.6667, 0.1116], ["Ga", 0.3333, 0.1667, 0.1116], ["Ga", 0.5, 0.5, 0.1116], ["Ga", 0.6667, 0.8333, 0.1116], ["Ga", 0.5, 0.0, 0.1116], ["Ga", 0.6667, 0.3333, 0.1116], ["Ga", 0.8333, 0.6667, 0.1116], ["Ga", 0.8333, 0.1667, 0.1116], ["N", 0.1667, 0.6667, 0.1254], ["N", 0.3333, 1.0, 0.1254], ["N", 0.1667, 0.1667, 0.1254], ["N", 0.3333, 0.5, 0.1254], ["N", 0.5, 0.8333, 0.1254], ["N", 0.5, 0.3333, 0.1254], ["N", 0.6667, 0.6667, 0.1254], ["N", 0.8333, 1.0, 0.1254], ["N", 0.6667, 0.1667, 0.1254], ["N", 0.8333, 0.5, 0.1254], ["N", 0.0, 0.8333, 0.1254], ["N", 1.0, 0.3333, 0.1254], ["Ga", 0.1667, 0.6667, 0.1675], ["Ga", 0.3333, 1.0, 0.1675], ["Ga", 0.1667, 0.1667, 0.1675], ["Ga", 0.3333, 0.5, 0.1675], ["Ga", 0.5, 0.8333, 0.1675], ["Ga", 0.5, 0.3333, 0.1675], ["Ga", 0.6667, 0.6667, 0.1675], ["Ga", 0.8333, 1.0, 0.1675], ["Ga", 0.6667, 0.1667, 0.1675], ["Ga", 0.8333, 0.5, 0.1675], ["Ga", 0.0, 0.8333, 0.1675], ["Ga", 1.0, 0.3333, 0.1675], ["N", 0.0, 0.5, 0.1812], ["N", 0.1667, 0.8333, 0.1812], ["N", 0.0, 0.0, 0.1812], ["N", 0.1667, 0.3333, 0.1812], ["N", 0.3333, 0.6667, 0.1812], ["N", 0.3333, 0.1667, 0.1812], ["N", 0.5, 0.5, 0.1812], ["N", 0.6667, 0.8333, 0.1812], ["N", 0.5, 0.0, 0.1812], ["N", 0.6667, 0.3333, 0.1812], ["N", 0.8333, 0.6667, 0.1812], ["N", 0.8333, 0.1667, 0.1812], ["Ga", 0.0, 0.5, 0.2233], ["Ga", 0.1667, 0.8333, 0.2233], ["Ga", 0.0, 0.0, 0.2233], ["Ga", 0.1667, 0.3333, 0.2233], ["Ga", 0.3333, 0.6667, 0.2233], ["Ga", 0.3333, 0.1667, 0.2233], ["Ga", 0.5, 0.5, 0.2233], ["Ga", 0.6667, 0.8333, 0.2233], ["Ga", 0.5, 0.0, 0.2233], ["Ga", 0.6667, 0.3333, 0.2233], ["Ga", 0.8333, 0.6667, 0.2233], ["Ga", 0.8333, 0.1667, 0.2233], ["N", 0.1667, 0.6667, 0.237], ["N", 0.3333, 1.0, 0.237], ["N", 0.1667, 0.1667, 0.237], ["N", 0.3333, 0.5, 0.237], ["N", 0.5, 0.8333, 0.237], ["N", 0.5, 0.3333, 0.237], ["N", 0.6667, 0.6667, 0.237], ["N", 0.8333, 1.0, 0.237], ["N", 0.6667, 0.1667, 0.237], ["N", 0.8333, 0.5, 0.237], ["N", 0.0, 0.8333, 0.237], ["N", 1.0, 0.3333, 0.237], ["H", 0.3333, 1.0, 0.259], ["H", 0.1667, 0.1667, 0.259], ["H", 0.3333, 0.5, 0.259], ["H", 0.5, 0.8333, 0.259], ["H", 0.6667, 0.6667, 0.259], ["H", 0.6667, 0.1667, 0.259], ["H", 0.8333, 0.5, 0.259], ["H", 0.0, 0.8333, 0.259], ["H", 1.0, 0.3333, 0.259], ["O", 0.75, 0.2967, 0.7547], ["Sn", 0.5342, 0.1615, 0.7671], ["O", 0.2034, 0.6928, 0.9129], ["O", 0.448, 0.4941, 0.8703], ["O", 0.1803, 0.1959, 0.9145], ["O", 0.347, 0.4029, 0.7488], ["Sn", 0.1639, 0.1843, 0.668], ["O", 0.3757, 0.9958, 0.908], ["O", 0.1943, 0.8508, 0.7428], ["O", 0.0038, 0.5144, 0.9598], ["Sn", 0.8976, 0.7853, 0.8276], ["Sn", 0.3335, 0.9923, 0.7112], ["O", 0.4773, 0.335, 0.8315], ["O", 0.1091, 0.8833, 0.8081], ["O", 0.1692, 0.3405, 0.9616], ["Sn", 0.151, 0.2887, 0.7702], ["Sn", 0.1674, 0.6597, 0.6682], ["O", 0.5056, 0.9733, 0.6417], ["Sn", 0.346, 0.3414, 0.9343], ["O", 0.5811, 0.3607, 0.776], ["Sn", 0.0316, 0.7117, 0.9325], ["O", 0.5256, 0.0171, 0.9597], ["O", 0.6634, 0.2174, 0.8034], ["O", 0.0109, 0.1342, 0.6955], ["O", 0.9686, 0.7131, 0.8567], ["O", 0.0392, 0.0087, 0.6407], ["O", 0.3349, 0.1945, 0.6424], ["O", 0.4934, 0.1542, 0.6864], ["O", 0.9841, 0.5475, 0.7725], ["O", 0.7174, 0.8142, 0.736], ["Sn", 0.2576, 0.49, 0.8689], ["O", 0.2974, 0.4847, 0.9116], ["O", 0.1483, 0.8054, 0.6417], ["O", 0.9481, 0.4902, 0.7161], ["O", 0.621, 0.9538, 0.6925], ["O", 0.4717, 0.9874, 0.8516], ["O", 0.8465, 0.0161, 0.9157], ["Sn", 0.8954, 0.2898, 0.7295], ["O", 0.7421, 0.8077, 0.8522], ["Sn", 0.601, 0.9068, 0.7379], ["Sn", 0.4972, 0.1563, 0.9341], ["O", 0.2578, 0.2098, 0.7919], ["O", 0.2319, 0.8049, 0.8606], ["O", 0.4858, 0.4851, 0.9588], ["Sn", 0.2901, 0.8781, 0.8217], ["O", 0.6893, 0.5695, 0.8697], ["Ta", 0.6002, 0.6973, 0.8765], ["O", 0.0091, 0.3475, 0.9193], ["O", 0.1586, 0.3118, 0.8491], ["O", 0.0677, 0.4828, 0.863], ["Sn", 0.4967, 0.3261, 0.668], ["Sn", 0.4126, 0.6773, 0.7833], ["O", 0.8509, 0.8294, 0.6878], ["Sn", 0.6528, 0.1258, 0.6668], ["O", 0.9906, 0.0112, 0.9612], ["Sn", 0.9991, 0.6722, 0.7375], ["O", 0.6734, 0.3264, 0.9587], ["O", 0.3626, 0.1839, 0.9591], ["Sn", 0.9933, 0.3148, 0.8327], ["O", 0.0964, 0.3657, 0.7372], ["Sn", 0.0178, 0.8495, 0.6649], ["O", 0.9886, 0.2647, 0.7927], ["O", 0.4114, 0.6943, 0.869], ["Sn", 0.6786, 0.6676, 0.6678], ["Ta", 0.5449, 0.3863, 0.8678], ["O", 0.7896, 0.2736, 0.6924], ["Sn", 0.1841, 0.5268, 0.9385], ["Sn", 0.6708, 0.9995, 0.9343], ["Sn", 0.188, 0.0112, 0.7712], ["O", 0.8561, 0.6887, 0.9594], ["Sn", 0.8382, 0.3498, 0.9348], ["O", 0.6909, 0.8617, 0.9608], ["O", 0.5089, 0.0226, 0.7363], ["O", 0.3314, 0.6597, 0.9628], ["O", 0.3002, 0.4742, 0.7994], ["O", 0.8942, 0.522, 0.9089], ["O", 0.5416, 0.4974, 0.6421], ["O", 0.3295, 0.8273, 0.6889], ["O", 0.989, 0.5089, 0.6466], ["O", 0.0708, 0.0885, 0.7536], ["O", 0.2838, 0.7126, 0.8061], ["Sn", 0.9019, 0.5179, 0.8641], ["O", 0.8536, 0.8712, 0.7963], ["O", 0.408, 0.6861, 0.7396], ["O", 0.667, 0.3189, 0.6452], ["O", 0.6646, 0.7179, 0.9129], ["O", 0.8058, 0.1451, 0.6425], ["O", 0.3414, 0.3395, 0.6899], ["O", 0.7881, 0.5674, 0.7513], ["O", 0.5528, 0.8821, 0.9021], ["O", 0.6361, 0.7941, 0.6418], ["O", 0.7878, 0.5956, 0.8063], ["O", 0.9811, 0.8314, 0.911], ["Ta", 0.8013, 0.445, 0.7862], ["O", 0.6933, 0.3347, 0.866], ["Sn", 0.7573, 0.7164, 0.7683], ["O", 0.3704, 0.032, 0.7932], ["Sn", 0.6538, 0.1528, 0.8428], ["O", 0.9543, 0.8292, 0.7447], ["O", 0.8106, 0.0805, 0.7361], ["O", 0.151, 0.3177, 0.6424], ["O", 0.8854, 0.4285, 0.8242], ["O", 0.6785, 0.1765, 0.915], ["Sn", 0.8407, 0.8397, 0.9359], ["Sn", 0.4372, 0.4002, 0.7915], ["Sn", 0.3315, 0.5037, 0.7143], ["O", 0.8285, 0.1652, 0.853], ["O", 0.6792, 0.4943, 0.6878], ["O", 0.8426, 0.6857, 0.6425], ["O", 0.323, 0.6775, 0.6409], ["O", 0.4766, 0.3003, 0.907], ["O", 0.5633, 0.8783, 0.7802], ["O", 0.8406, 0.1776, 0.96], ["Sn", 0.4853, 0.8037, 0.6665], ["O", 0.2004, 0.5289, 0.6906], ["O", 0.0138, 0.6936, 0.6895], ["Ta", 0.3667, 0.8436, 0.889], ["O", 0.5075, 0.6513, 0.6889], ["Sn", 0.8436, 0.4681, 0.6781], ["Sn", 0.9191, 0.9771, 0.7231], ["Sn", 0.0163, 0.1745, 0.935], ["O", 0.1745, 0.0042, 0.6895], ["O", 0.3552, 0.1301, 0.7431], ["O", 0.5635, 0.6146, 0.7865], ["O", 0.169, 0.8301, 0.9608]]}, "definitions": "The barrier for holes is the channel's valence edge less the insulator's, and that for electrons is the insulator's conduction edge less the channel's. By our own rule, the glass's valence edge passes over one filled level for every 20 anions, which in oxides usually puts it 0.2 to 0.7 eV under the highest, and with nitrogen can put it further. Its conduction edge passes over up to as many empty levels that are spread over fewer than ten atoms.", "run_times": ["r²SCAN and HSE06 on the channel's crystal (4 atoms): 11 s on 16 vCPUs (Intel Xeon).", "melt, quench and vibrations of the glass with PET-MAD, 6 runs (110 atoms): 2,074 to 2,955 s each on 4 vCPUs (AMD EPYC).", "r²SCAN relaxation of the glass in the DFT code, 6 runs (110 atoms): 148 to 590 s each on 16 vCPUs (AMD EPYC, Intel Xeon).", "levels of the glass in the DFT code, once with HSE06 and twice with dielectric-dependent PBE0, 6 runs (110 atoms): 333 to 994 s each on 16 vCPUs (AMD EPYC, Intel Xeon).", "melt and quench of the insulator on the channel with PET-MAD, 10 runs (293 atoms): 1,100 to 2,008 s each on 16 vCPUs (AMD EPYC).", "r²SCAN relaxation of the stack in the DFT code, 10 runs (383 atoms): 364 to 885 s each on 16 vCPUs (AMD EPYC, Intel Xeon)."]}